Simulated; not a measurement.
{"formula": "SrYAgSeS2", "space_group": "Cmcm", "property": "band gap under pressure", "method": {"name": "r²SCAN, from cells of slightly less and more volume with the shape and atoms relaxed, at 0 K", "program": "dft", "known_error": "In our tests of r²SCAN on nine mostly stiff crystals without moments, the gap's dE/d ln V was on average 1.0 eV from the measured one and its dE/dP 7 meV per GPa, though a soft crystal's error per GPa can be many times that."}, "notes": ["The remaining notes are on the crystal's structure and ground state.", "r²SCAN puts Cu's and Ag's filled d levels too high, so such a compound's gap is typically 0.6 to 1.1 eV too narrow, and can close."], "caution": "Some of these results are doubtful; see the notes after them.", "structure": {"cell": {"a": 4.06, "b": 13.579, "c": 10.621}, "sites": [["Ag", "4c", 0, 0.4747, 0.25], ["Sr", "4c", 0, 0.765, 0.25], ["Y", "4a", 0, 0, 0], ["Se", "4c", 0, 0.0961, 0.25], ["S", "8f", 0, 0.3667, 0.0605]], "relaxed_in": "r²SCAN", "starting_structure": "a calculated one from the Open Quantum Materials Database"}, "values": {"gap_slope_with_pressure_meV_per_GPa": 0.0, "gap_slope_with_log_volume_eV": 0.0, "least_direct_gap_slope_with_log_volume_eV": -0.69, "hydrostatic_bulk_modulus_GPa": 47.5}, "ground_state": {"method": "r²SCAN", "program": "dft", "energy_above_hull_meV_per_atom": 70, "band_gap_eV": 1.95, "magnetic_order": "none"}, "notes_on_the_results": {"notes": ["With 2% less and more volume (steps of 0.02 in ln V), and the shape and atoms relaxed, the pressure changes by +1.00 and −0.90 GPa, which is a bulk modulus of 47.5 GPa. Each 1% of volume changes a by 0.19%, b by 0.40% and c by 0.41%.", "The r²SCAN gap changes by −2 meV when squeezed and by −2 meV when stretched, so dE/d ln V is 0.00 eV and dE/dP is 0.0 meV per GPa. The two sides differ, so that slope is rough.", "The least direct gap changes by +12 meV when squeezed and by −15 meV when stretched, so its dE/d ln V is −0.69 eV and its dE/dP is 14.6 meV per GPa.", "In this method a strain lowers the structure's energy, so it is mechanically unstable, and these results are for it with its symmetry kept.", "A slope of under 1 eV in the volume is within the method's error, so even its sign is unsure."]}, "run_times": {"this_property": ["r²SCAN relaxation in a fixed cell, 6 runs (12 atoms, 144 k-points): from 9 s (1 step) to 19 s (5 steps) on 16 vCPUs (AMD EPYC), summing to 92 s.", "r²SCAN single point with band energies, 3 runs (12 atoms, 48 k-points, bands at 31 k-points): 11 to 17 s each on 4 vCPUs (AMD EPYC), summing to 40 s.", "Together these used 27 vCPU-minutes."]}}